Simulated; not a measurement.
{"formula": "Na3DyCl6", "space_group": "P2_1/c", "property": "infrared spectrum", "method": {"name": "r²SCAN+rVV10, from the harmonic vibrations at Γ and the Born charges, with the response to a field in r²SCAN", "program": "our DFT code", "known_error": "In our tests of r²SCAN on 200 measured infrared and Raman lines of 41 crystals, half of the frequencies were within 1.6% and nine in ten within 7%, soft ones worst, but no intensity was compared with a measurement; none of those tests used our PAW files with 4f in the core."}, "notes": ["By symmetry, the optical modes are 12Ag + 12Bg, seen in Raman spectra alone; and 17Au + 16Bu, seen in infrared spectra alone.", "Only a few kinds of bond are examined in naming a mode's motion, so it may also stretch others.", "The lines are at their harmonic, transverse frequencies. Stability away from Γ wasn't calculated. Intensities are areas, averaged over directions and for a mole of the formula as it's written. A relative one has the largest as 100, and is null where symmetry forbids the line. Brackets give the direction of the field that is absorbed. Only the main shares of the kinetic energy are given.", "The remaining notes are on the crystal's structure and ground state.", "Dy is calculated as trivalent, with its 4f electrons held in the core, so their moment and levels are left out. Its PAW file is pslibrary's, regenerated with an added f projector that was set by agreement with VASP.", "The gap in r²SCAN+rVV10 is usually too narrow, but the 4f levels that are left out, above all Pr's and Tb's, can really lie inside a wide gap, and make the real one narrower still."], "caution": "Some of these results are doubtful; see the notes after them.", "values": {"infrared_active_lines": 33, "strongest_line_cm-1": 231, "its_intensity_km_per_mol": 155, "total_intensity_km_per_mol": 1504, "highest_polar_longitudinal_frequency_cm-1": 300, "lines": [{"frequency_cm-1": 18, "symmetry": "Bu (⊥ b)", "relative_intensity": 39, "raman_active": false, "kinetic_energy": "Cl 61%, Dy 21%, Na 18%", "motion": "shifts DyCl₆ groups"}, {"frequency_cm-1": 31, "symmetry": "Au (∥ b)", "relative_intensity": 1, "raman_active": false, "kinetic_energy": "Cl 58%, Dy 33%", "motion": "shifts DyCl₆ groups"}, {"frequency_cm-1": 53, "symmetry": "Ag", "relative_intensity": null, "raman_active": true, "kinetic_energy": "Cl 67%, Na 33%", "motion": "turns DyCl₆ groups"}, {"frequency_cm-1": 59, "symmetry": "Bg", "relative_intensity": null, "raman_active": true, "kinetic_energy": "Cl 87%", "motion": "turns DyCl₆ groups"}, {"frequency_cm-1": 60, "symmetry": "Au (∥ b)", "relative_intensity": 0, "raman_active": false, "kinetic_energy": "Dy 52%, Cl 36%", "motion": "shifts DyCl₆ groups"}, {"frequency_cm-1": 63, "symmetry": "Bu (⊥ b)", "relative_intensity": 20, "raman_active": false, "kinetic_energy": "Dy 41%, Cl 33%, Na 25%"}, {"frequency_cm-1": 63, "symmetry": "Au (∥ b)", "relative_intensity": 2, "raman_active": false, "kinetic_energy": "Cl 52%, Dy 28%, Na 20%", "motion": "bends DyCl₆ groups"}, {"frequency_cm-1": 73, "symmetry": "Au (∥ b)", "relative_intensity": 14, "raman_active": false, "kinetic_energy": "Cl 63%, Na 24%", "motion": "bends DyCl₆ groups"}, {"frequency_cm-1": 73, "symmetry": "Ag", "relative_intensity": null, "raman_active": true, "kinetic_energy": "Cl 92%", "motion": "turns DyCl₆ groups"}, {"frequency_cm-1": 83, "symmetry": "Bu (⊥ b)", "relative_intensity": 1, "raman_active": false, "kinetic_energy": "Cl 41%, Na 38%, Dy 21%", "motion": "bends DyCl₆ groups"}, {"frequency_cm-1": 85, "symmetry": "Bg", "relative_intensity": null, "raman_active": true, "kinetic_energy": "Cl 71%, Na 29%", "motion": "turns DyCl₆ groups"}, {"frequency_cm-1": 87, "symmetry": "Ag", "relative_intensity": null, "raman_active": true, "kinetic_energy": "Na 63%, Cl 37%"}, {"frequency_cm-1": 89, "symmetry": "Au (∥ b)", "relative_intensity": 1, "raman_active": false, "kinetic_energy": "Cl 54%, Na 38%", "motion": "bends DyCl₆ groups"}, {"frequency_cm-1": 92, "symmetry": "Bu (⊥ b)", "relative_intensity": 48, "raman_active": false, "kinetic_energy": "Cl 71%, Na 27%", "motion": "bends DyCl₆ groups"}, {"frequency_cm-1": 92, "symmetry": "Au (∥ b)", "relative_intensity": 2, "raman_active": false, "kinetic_energy": "Na 47%, Cl 45%"}, {"frequency_cm-1": 96, "symmetry": "Bg", "relative_intensity": null, "raman_active": true, "kinetic_energy": "Cl 77%, Na 23%", "motion": "turns DyCl₆ groups"}, {"frequency_cm-1": 97, "symmetry": "Bu (⊥ b)", "relative_intensity": 35, "raman_active": false, "kinetic_energy": "Cl 56%, Na 27%, Dy 16%", "motion": "bends DyCl₆ groups"}, {"frequency_cm-1": 102, "symmetry": "Ag", "relative_intensity": null, "raman_active": true, "kinetic_energy": "Cl 80%, Na 20%", "motion": "turns DyCl₆ groups"}, {"frequency_cm-1": 104, "symmetry": "Au (∥ b)", "relative_intensity": 0, "raman_active": false, "kinetic_energy": "Cl 48%, Dy 27%, Na 25%", "motion": "bends DyCl₆ groups"}, {"frequency_cm-1": 105, "symmetry": "Bu (⊥ b)", "relative_intensity": 9, "raman_active": false, "kinetic_energy": "Cl 43%, Na 31%, Dy 26%", "motion": "bends DyCl₆ groups"}, {"frequency_cm-1": 108, "symmetry": "Bg", "relative_intensity": null, "raman_active": true, "kinetic_energy": "Cl 65%, Na 35%"}, {"frequency_cm-1": 109, "symmetry": "Au (∥ b)", "relative_intensity": 3, "raman_active": false, "kinetic_energy": "Cl 56%, Na 42%"}, {"frequency_cm-1": 117, "symmetry": "Ag", "relative_intensity": null, "raman_active": true, "kinetic_energy": "Cl 56%, Na 44%"}, {"frequency_cm-1": 121, "symmetry": "Bu (⊥ b)", "relative_intensity": 20, "raman_active": false, "kinetic_energy": "Cl 52%, Na 34%", "motion": "bends DyCl₆ groups"}, {"frequency_cm-1": 125, "symmetry": "Bg", "relative_intensity": null, "raman_active": true, "kinetic_energy": "Cl 61%, Na 39%"}, {"frequency_cm-1": 125, "symmetry": "Au (∥ b)", "relative_intensity": 0, "raman_active": false, "kinetic_energy": "Cl 54%, Na 39%", "motion": "bends DyCl₆ groups"}, {"frequency_cm-1": 129, "symmetry": "Bu (⊥ b)", "relative_intensity": 66, "raman_active": false, "kinetic_energy": "Na 52%, Cl 45%"}, {"frequency_cm-1": 138, "symmetry": "Ag", "relative_intensity": null, "raman_active": true, "kinetic_energy": "Na 58%, Cl 42%"}, {"frequency_cm-1": 142, "symmetry": "Bg", "relative_intensity": null, "raman_active": true, "kinetic_energy": "Na 53%, Cl 47%"}, {"frequency_cm-1": 149, "symmetry": "Ag", "relative_intensity": null, "raman_active": true, "kinetic_energy": "Cl 94%", "motion": "bends DyCl₆ groups"}, {"frequency_cm-1": 150, "symmetry": "Bu (⊥ b)", "relative_intensity": 9, "raman_active": false, "kinetic_energy": "Na 66%, Cl 27%"}, {"frequency_cm-1": 151, "symmetry": "Au (∥ b)", "relative_intensity": 56, "raman_active": false, "kinetic_energy": "Cl 57%, Na 38%"}, {"frequency_cm-1": 153, "symmetry": "Au (∥ b)", "relative_intensity": 10, "raman_active": false, "kinetic_energy": "Na 67%, Cl 30%"}, {"frequency_cm-1": 157, "symmetry": "Bg", "relative_intensity": null, "raman_active": true, "kinetic_energy": "Cl 63%, Na 37%"}, {"frequency_cm-1": 160, "symmetry": "Ag", "relative_intensity": null, "raman_active": true, "kinetic_energy": "Cl 90%", "motion": "bends DyCl₆ groups"}, {"frequency_cm-1": 164, "symmetry": "Bg", "relative_intensity": null, "raman_active": true, "kinetic_energy": "Cl 87%", "motion": "bends DyCl₆ groups"}, {"frequency_cm-1": 165, "symmetry": "Bu (⊥ b)", "relative_intensity": 29, "raman_active": false, "kinetic_energy": "Cl 79%, Na 20%", "motion": "bends DyCl₆ groups"}, {"frequency_cm-1": 180, "symmetry": "Ag", "relative_intensity": null, "raman_active": true, "kinetic_energy": "Na 57%, Cl 43%"}, {"frequency_cm-1": 185, "symmetry": "Bu (⊥ b)", "relative_intensity": 70, "raman_active": false, "kinetic_energy": "Na 66%, Cl 33%"}, {"frequency_cm-1": 185, "symmetry": "Au (∥ b)", "relative_intensity": 60, "raman_active": false, "kinetic_energy": "Na 69%, Cl 29%"}, {"frequency_cm-1": 188, "symmetry": "Bg", "relative_intensity": null, "raman_active": true, "kinetic_energy": "Na 51%, Cl 49%"}, {"frequency_cm-1": 198, "symmetry": "Bu (⊥ b)", "relative_intensity": 51, "raman_active": false, "kinetic_energy": "Na 71%, Cl 18%"}, {"frequency_cm-1": 201, "symmetry": "Au (∥ b)", "relative_intensity": 1, "raman_active": false, "kinetic_energy": "Na 70%, Cl 20%"}, {"frequency_cm-1": 212, "symmetry": "Bu (⊥ b)", "relative_intensity": 15, "raman_active": false, "kinetic_energy": "Na 73%, Cl 19%"}, {"frequency_cm-1": 216, "symmetry": "Au (∥ b)", "relative_intensity": 2, "raman_active": false, "kinetic_energy": "Na 64%, Cl 27%"}, {"frequency_cm-1": 223, "symmetry": "Ag", "relative_intensity": null, "raman_active": true, "kinetic_energy": "Cl 100%", "motion": "stretches Dy–Cl antisymmetrically"}, {"frequency_cm-1": 231, "symmetry": "Bu (⊥ b)", "relative_intensity": 100, "raman_active": false, "kinetic_energy": "Cl 75%, Dy 18%", "motion": "stretches Dy–Cl antisymmetrically"}, {"frequency_cm-1": 232, "symmetry": "Ag", "relative_intensity": null, "raman_active": true, "kinetic_energy": "Cl 99%", "motion": "stretches Dy–Cl antisymmetrically"}, {"frequency_cm-1": 235, "symmetry": "Bg", "relative_intensity": null, "raman_active": true, "kinetic_energy": "Cl 100%", "motion": "stretches Dy–Cl antisymmetrically"}, {"frequency_cm-1": 240, "symmetry": "Au (∥ b)", "relative_intensity": 82, "raman_active": false, "kinetic_energy": "Cl 75%, Dy 19%", "motion": "stretches Dy–Cl antisymmetrically"}, {"frequency_cm-1": 243, "symmetry": "Bu (⊥ b)", "relative_intensity": 40, "raman_active": false, "kinetic_energy": "Cl 77%, Dy 18%", "motion": "stretches Dy–Cl antisymmetrically"}, {"frequency_cm-1": 244, "symmetry": "Au (∥ b)", "relative_intensity": 83, "raman_active": false, "kinetic_energy": "Cl 72%, Dy 21%", "motion": "stretches Dy–Cl antisymmetrically"}, {"frequency_cm-1": 245, "symmetry": "Bg", "relative_intensity": null, "raman_active": true, "kinetic_energy": "Cl 95%", "motion": "stretches Dy–Cl antisymmetrically"}, {"frequency_cm-1": 260, "symmetry": "Bu (⊥ b)", "relative_intensity": 83, "raman_active": false, "kinetic_energy": "Cl 75%, Dy 15%", "motion": "stretches Dy–Cl antisymmetrically"}, {"frequency_cm-1": 260, "symmetry": "Au (∥ b)", "relative_intensity": 16, "raman_active": false, "kinetic_energy": "Cl 77%, Dy 17%", "motion": "stretches Dy–Cl antisymmetrically"}, {"frequency_cm-1": 278, "symmetry": "Bg", "relative_intensity": null, "raman_active": true, "kinetic_energy": "Cl 99%", "motion": "stretches Dy–Cl symmetrically"}, {"frequency_cm-1": 278, "symmetry": "Ag", "relative_intensity": null, "raman_active": true, "kinetic_energy": "Cl 100%", "motion": "stretches Dy–Cl symmetrically"}]}, "structure": {"cell": {"a": 6.7, "b": 7.226, "c": 11.932, "beta": 122.89}, "sites": [["Na", "2a", 0, 0, 0], ["Na", "4e", 0.2077, 0.0882, 0.7418], ["Dy", "2d", 0.5, 0, 0.5], ["Cl", "4e", 0.1114, 0.1802, 0.4313], ["Cl", "4e", 0.2518, 0.6917, 0.4205], ["Cl", "4e", 0.4052, 0.0625, 0.2576]], "relaxed_in": "r²SCAN+rVV10", "starting_structure": "a measured one from the Crystallography Open Database"}, "ground_state": {"method": "r²SCAN+rVV10", "program": "our DFT code", "energy_above_hull_meV_per_atom": 7, "magnetic_order_without_4f_moments": "none"}, "notes_on_the_results": {"notes": ["The second strongest line, at 244 cm⁻¹, is 83% as strong as the strongest, so a small error could make them change places.", "The Born charges, as means over directions and each element's atoms, are 1.16 for Na, 3.48 for Dy and −1.16 for Cl. A line's dipole needn't follow from the mean Born charges, since their principal values run from −1.87 to −0.75 for Cl.", "The polar mode at 18 cm⁻¹ is so soft that a small error in the forces would move it far.", "The lowest vibration at Γ, at 18 cm⁻¹, is too near zero to tell whether the crystal would distort."]}, "run_times": {"this_property": ["Our DFT code, r²SCAN+rVV10 finite-difference Γ-point phonons with their ground state (20 atoms, 24 k-points): 64 min on 16 vCPUs (AMD EPYC).", "Our DFT code, r²SCAN DFPT permittivity and Born charges with their ground state (20 atoms, 24 k-points, 96-point k-mesh for the field's response in a reduced basis): 3.2 min on 16 vCPUs (AMD EPYC).", "Together these used 18 vCPU-hours."]}}